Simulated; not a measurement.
{"series": "MoO((CH3)3CN)* → Mo((CH3)3CN)* + O*, on the clean faces of conductors", "what_changes": "the face", "about": "These values are gathered from the members' own records, and the series may have further members that aren't given here. A pair of members is compared in the methods that have both. The methods disagree on it if two put it in opposite orders, each by more than any stated margin, and it's otherwise too close to tell if one is within that margin. Signs are counted likewise. A percentage is null where the mean size is within the margin. Agreement between methods doesn't show that they're right.", "quantities": [{"quantity": "the reaction's energy, in eV", "methods_and_checks": ["Plane-wave PAW DFT. rev-vdW-DF2 made the structures and vibrations, from starts that learned potentials proposed, and r²SCAN+rVV10, optB88-vdW and RPBE are single points on those structures. optB88-vdW is close kin to rev-vdW-DF2, so their agreement shows little, and RPBE has no dispersion, so it binds large fragments too weakly. A star marks what is adsorbed. Each fragment is alone in its cell on a clean face, where a film that grows is crowded and rough. Energies are electronic, with no zero-point energy unless they say so. Against 9 binding energies of H, O and small molecules on Ru, Rh and Ir, derived from measurements, the mean absolute error was 0.33 eV (29% of the mean size) in rev-vdW-DF2, 0.49 (43%) in r²SCAN+rVV10, 0.33 (29%) in optB88-vdW and 0.29 (25%) in RPBE. In rev-vdW-DF2, all of them were too strong. RPBE's error is mostly that of NH₃ and two alkanes, which it binds too weakly or not at all. In rev-vdW-DF2, 7 differences between them of over 0.2 eV (0.61 on average) were 25% off, and 100% had the right sign. So rev-vdW-DF2 missed our pass mark (0.2 eV and 25%, with differences under 50% off and 85% right in sign). Trends between faces are barely tested. No measured case had a halogen, a precursor or a large ligand, or was on Mo or a compound. In all 26 whole reactions that were checked against tabulated enthalpies (of metal halides, carbonyls and RuO₄), all four methods put the way from the gaseous precursor to the film too far uphill, by a mean 1.6 to 1.9 eV a molecule (47% to 57% of the mean size). Their spread doesn't show this error, and how it's shared among the steps is unknown."], "members": [{"member": "Mo(110)", "note": "MoO((CH3)3CN)* has a ligand that touches its Mo only by another atom than the usual N, which is 3.47 Å away. Mo((CH3)3CN)* has a ligand that touches its Mo only by another atom than the usual N, which is 3.47 Å away. Mo((CH3)3CN)* is 0.47 eV higher in rev-vdW-DF2 in the lowest pose found with no bond past the usual limit.", "rev-vdW-DF2": -0.1, "r²SCAN+rVV10": -0.1, "optB88-vdW": -0.14, "RPBE": -0.22}, {"member": "Mo(111)", "rev-vdW-DF2": 0.66, "r²SCAN+rVV10": 0.71, "optB88-vdW": 0.68, "RPBE": 0.73}, {"member": "Mo(321)", "rev-vdW-DF2": 0.13, "r²SCAN+rVV10": 0.14, "optB88-vdW": 0.11, "RPBE": -0.18}], "agreement": {"margin": 0.05, "all methods but RPBE": {"on_each_member's_sign": {"agree": 3, "disagree": 0}, "on_each_pair's_order": {"agree": 3, "disagree": 0}}, "all methods": {"on_each_member's_sign": {"agree": 2, "disagree": 1}, "on_each_pair's_order": {"agree": 2, "disagree": 0, "too_close_to_tell": 1}}, "r²SCAN+rVV10 against rev-vdW-DF2": {"on_each_member's_sign": {"agree": 3, "disagree": 0}, "on_each_pair's_order": {"agree": 3, "disagree": 0}, "mean_difference": 0.02, "mean_absolute_difference_as_percent_of_the_mean_size": 6.7, "mean_absolute_difference_in_changes_between_members_as_percent_of_their_mean_size": 6.6}, "optB88-vdW against rev-vdW-DF2": {"on_each_member's_sign": {"agree": 3, "disagree": 0}, "on_each_pair's_order": {"agree": 3, "disagree": 0}, "mean_difference": -0.0133, "mean_absolute_difference_as_percent_of_the_mean_size": 9.0, "mean_absolute_difference_in_changes_between_members_as_percent_of_their_mean_size": 7.9}, "RPBE against rev-vdW-DF2": {"on_each_member's_sign": {"agree": 2, "disagree": 1}, "on_each_pair's_order": {"agree": 2, "disagree": 0, "too_close_to_tell": 1}, "mean_difference": -0.12, "mean_absolute_difference_as_percent_of_the_mean_size": 56.2, "mean_absolute_difference_in_changes_between_members_as_percent_of_their_mean_size": 50.0}}}, {"quantity": "the barrier, as the rise from the reactants to the highest of them, the top and the products, in eV", "methods_and_checks": ["Plane-wave PAW DFT. rev-vdW-DF2 made the structures and vibrations, from starts that learned potentials proposed, and r²SCAN+rVV10, optB88-vdW and RPBE are single points on those structures. optB88-vdW is close kin to rev-vdW-DF2, so their agreement shows little, and RPBE has no dispersion, so it binds large fragments too weakly. A star marks what is adsorbed. Each fragment is alone in its cell on a clean face, where a film that grows is crowded and rough. Energies are electronic, with no zero-point energy unless they say so. Against 15 barriers of small molecules on Ru, Rh, Ir and NiAl, derived from measurements (three are those of functionals that match molecular beams, one of them RPBE), the mean absolute error was 0.41 eV (46% of the mean size) in rev-vdW-DF2, 0.50 (55%) in r²SCAN+rVV10, 0.35 (39%) in optB88-vdW and 0.16 (18%) in RPBE. On average rev-vdW-DF2 put the 7 from the gas 0.56 eV (77%) too low, the 5 splittings on the surface 0.29 eV (31%) too low and the 3 recombinations 0.28 eV (22%) too high. In rev-vdW-DF2, 29 differences between them of over 0.2 eV (0.87 on average) were 58% off, and 86% had the right sign. So rev-vdW-DF2 missed our pass mark (0.2 eV and 25%, with differences under 50% off and 85% right in sign). RPBE met it. Trends between faces are barely tested. No measured case had a halogen, a precursor or a large ligand, or was on Mo or a silicide. In all 26 whole reactions that were checked against tabulated enthalpies (of metal halides, carbonyls and RuO₄), all four methods put the way from the gaseous precursor to the film too far uphill, by a mean 1.6 to 1.9 eV a molecule (47% to 57% of the mean size). Their spread doesn't show this error, and how it's shared among the steps is unknown."], "members": [{"member": "Mo(110)", "note": "MoO((CH3)3CN)* has a ligand that touches its Mo only by another atom than the usual N, which is 3.47 Å away. Mo((CH3)3CN)* has a ligand that touches its Mo only by another atom than the usual N, which is 3.47 Å away. Mo((CH3)3CN)* is 0.47 eV higher in rev-vdW-DF2 in the lowest pose found with no bond past the usual limit. On a rigid slab the saddle has no imaginary mode, so its lowest one is left out of the rates. ", "rev-vdW-DF2": 0.48, "r²SCAN+rVV10": 0.48, "optB88-vdW": 0.45, "RPBE": 0.35}, {"member": "Mo(111)", "rev-vdW-DF2": 1.19, "r²SCAN+rVV10": 1.33, "optB88-vdW": 1.15, "RPBE": 0.93}, {"member": "Mo(321)", "rev-vdW-DF2": 0.92, "r²SCAN+rVV10": 0.96, "optB88-vdW": 0.87, "RPBE": 0.6}], "agreement": {"margin": 0.05, "all methods but RPBE": {"on_each_member's_sign": {"agree": 3, "disagree": 0}, "on_each_pair's_order": {"agree": 3, "disagree": 0}}, "all methods": {"on_each_member's_sign": {"agree": 3, "disagree": 0}, "on_each_pair's_order": {"agree": 3, "disagree": 0}}, "r²SCAN+rVV10 against rev-vdW-DF2": {"on_each_member's_sign": {"agree": 3, "disagree": 0}, "on_each_pair's_order": {"agree": 3, "disagree": 0}, "mean_difference": 0.06, "mean_absolute_difference_as_percent_of_the_mean_size": 6.9, "mean_absolute_difference_in_changes_between_members_as_percent_of_their_mean_size": 19.7}, "optB88-vdW against rev-vdW-DF2": {"on_each_member's_sign": {"agree": 3, "disagree": 0}, "on_each_pair's_order": {"agree": 3, "disagree": 0}, "mean_difference": -0.04, "mean_absolute_difference_as_percent_of_the_mean_size": 4.6, "mean_absolute_difference_in_changes_between_members_as_percent_of_their_mean_size": 2.8}, "RPBE against rev-vdW-DF2": {"on_each_member's_sign": {"agree": 3, "disagree": 0}, "on_each_pair's_order": {"agree": 3, "disagree": 0}, "mean_difference": -0.237, "mean_absolute_difference_as_percent_of_the_mean_size": 27.4, "mean_absolute_difference_in_changes_between_members_as_percent_of_their_mean_size": 26.8}}}]}